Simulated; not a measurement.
{"series": "On α-AlF₃(01-12) at its sixfold site, one Al atom takes one hfac after another", "what_changes": "their number", "about": "These values are gathered from the members' own records, and the series may have further members that aren't given here. A pair of members is compared in the methods that have both. The methods disagree on it if two put it in opposite orders, each by more than any stated margin, and it's otherwise too close to tell if one is within that margin. Signs are counted likewise. A percentage is null where the mean size is within the margin. Agreement between methods doesn't show that they're right.", "quantities": [{"quantity": "the energy to take up the last ligand from its acid, in eV", "methods_and_checks": ["A model of a step in thermal atomic layer etching. Materials and reagents are varied systematically, so this pair needn't be a known or workable etch. Each value is the energy of its equation's right side less the left, so a large positive one is a very unfavourable step. What isn't in square brackets is a gas. Each gas is the one written molecule, though some would condense or form dimers, as those of Al and Ga do strongly. Plane-wave PAW DFT, with no zero-point terms. Learned potentials proposed the structures, r²SCAN+rVV10 converged them, and any other method is a single point on those. RPBE has no dispersion term, so can put a state that dispersion binds, as it does a large adsorbed molecule, far too high. This sort missed our check against the temperatures at which chlorosilanes and TiCl₄ begin to etch fluoride powders, which tests only an order. Over 17 cases, the energy of an atom's whole removal from one flat face in r²SCAN+rVV10 put 28 of 38 like pairs (74%) in the measured order, where the mark was 75% and chance gives 50%. Those cases rest on seven slabs, and no other ligand or sort of surface was tested. With two or more ligands on the atom, one search alone can miss a far lower form. "], "members": [{"member": "1", "note": "[surface] + Hhfac → [Al with 1 hfac] + HF. hfac is hexafluoroacetylacetonate.", "r²SCAN+rVV10": -1.24, "HSE06-D3(BJ)": -0.94, "rev-vdW-DF2": -0.86, "ωB97M-V": -1.2}, {"member": "2", "note": "[Al with 1 hfac] + Hhfac → [Al with 2 hfac] + HF. hfac is hexafluoroacetylacetonate. By a learned potential, the surface with 2 hfac on its Al atom and 2 F fewer is metastable by about 1.2 eV.", "r²SCAN+rVV10": 0.09, "HSE06-D3(BJ)": 0.47, "rev-vdW-DF2": 0.37, "RPBE": 1.93, "ωB97M-V": 0.08}, {"member": "3", "note": "[Al with 2 hfac] + Hhfac → [Al with 3 hfac] + HF. With 3 hfac, the Al atom has moved 2.0 Å from its site, and is already partly removed. hfac is hexafluoroacetylacetonate. By a learned potential, the surface with 3 hfac on its Al atom and 3 F fewer is metastable by about 2.2 eV. Its own record lists a doubt.", "r²SCAN+rVV10": 1.12, "HSE06-D3(BJ)": 1.16, "rev-vdW-DF2": 1.21, "RPBE": 1.93, "ωB97M-V": 1.01}]}, {"quantity": "the energy for the atom to leave with its ligands, in eV", "methods_and_checks": ["A model of a step in thermal atomic layer etching. Materials and reagents are varied systematically, so this pair needn't be a known or workable etch. Each value is the energy of its equation's right side less the left, so a large positive one is a very unfavourable step. What isn't in square brackets is a gas. Each gas is the one written molecule, though some would condense or form dimers, as those of Al and Ga do strongly. Plane-wave PAW DFT, with no zero-point terms. Learned potentials proposed the structures, r²SCAN+rVV10 converged them, and any other method is a single point on those. RPBE has no dispersion term, so can put a state that dispersion binds, as it does a large adsorbed molecule, far too high. This sort missed our check against the temperatures at which chlorosilanes and TiCl₄ begin to etch fluoride powders, which tests only an order. Over 17 cases, the energy of an atom's whole removal from one flat face in r²SCAN+rVV10 put 28 of 38 like pairs (74%) in the measured order, where the mark was 75% and chance gives 50%. Those cases rest on seven slabs, and no other ligand or sort of surface was tested. With two or more ligands on the atom, one search alone can miss a far lower form. "], "members": [{"member": "1", "note": "[Al with 1 hfac] → [vacancy] + AlF₂(hfac). In r²SCAN+rVV10 the vacancy can heal by 0.8 eV.", "r²SCAN+rVV10": 6.05, "HSE06-D3(BJ)": 5.31, "rev-vdW-DF2": 4.87, "RPBE": 2.29, "ωB97M-V": 5.79}, {"member": "2", "note": "[Al with 2 hfac] → [vacancy] + AlF(hfac)₂. By a learned potential, the surface with 2 hfac on its Al atom and 2 F fewer is metastable by about 1.2 eV. In r²SCAN+rVV10 the vacancy can heal by 0.8 eV.", "r²SCAN+rVV10": 5.84, "HSE06-D3(BJ)": 4.74, "rev-vdW-DF2": 4.48, "RPBE": 0.55, "ωB97M-V": 5.56}, {"member": "3", "note": "[Al with 3 hfac] → [vacancy] + Al(hfac)₃. With 3 hfac, the Al atom has moved 2.0 Å from its site, and is already partly removed. By a learned potential, the surface with 3 hfac on its Al atom and 3 F fewer is metastable by about 2.2 eV. In r²SCAN+rVV10 the vacancy can heal by 0.8 eV. Its own record lists a doubt.", "r²SCAN+rVV10": 4.25, "HSE06-D3(BJ)": 3.15, "rev-vdW-DF2": 2.88, "RPBE": -1.38, "ωB97M-V": 4.04}], "agreement": {"margin": 0.03, "all methods but RPBE": {"on_each_member's_sign": {"agree": 3, "disagree": 0}, "on_each_pair's_order": {"agree": 3, "disagree": 0}}, "all methods": {"on_each_member's_sign": {"agree": 2, "disagree": 1}, "on_each_pair's_order": {"agree": 3, "disagree": 0}}, "HSE06-D3(BJ) against r²SCAN+rVV10": {"on_each_member's_sign": {"agree": 3, "disagree": 0}, "on_each_pair's_order": {"agree": 3, "disagree": 0}, "mean_difference": -0.98, "mean_absolute_difference_as_percent_of_the_mean_size": 18.2, "mean_absolute_difference_in_changes_between_members_as_percent_of_their_mean_size": 20.0}, "rev-vdW-DF2 against r²SCAN+rVV10": {"on_each_member's_sign": {"agree": 3, "disagree": 0}, "on_each_pair's_order": {"agree": 3, "disagree": 0}, "mean_difference": -1.3, "mean_absolute_difference_as_percent_of_the_mean_size": 24.2, "mean_absolute_difference_in_changes_between_members_as_percent_of_their_mean_size": 10.6}, "ωB97M-V against r²SCAN+rVV10": {"on_each_member's_sign": {"agree": 3, "disagree": 0}, "on_each_pair's_order": {"agree": 3, "disagree": 0}, "mean_difference": -0.25, "mean_absolute_difference_as_percent_of_the_mean_size": 4.6, "mean_absolute_difference_in_changes_between_members_as_percent_of_their_mean_size": 3.9}, "RPBE against r²SCAN+rVV10": {"on_each_member's_sign": {"agree": 2, "disagree": 1}, "on_each_pair's_order": {"agree": 3, "disagree": 0}, "mean_difference": -4.89, "mean_absolute_difference_as_percent_of_the_mean_size": 91.0, "mean_absolute_difference_in_changes_between_members_as_percent_of_their_mean_size": 103.9}}}, {"quantity": "the energy of the whole removal from this site, in eV", "methods_and_checks": ["A model of a step in thermal atomic layer etching. Materials and reagents are varied systematically, so this pair needn't be a known or workable etch. Each value is the energy of its equation's right side less the left, so a large positive one is a very unfavourable step. What isn't in square brackets is a gas. Each gas is the one written molecule, though some would condense or form dimers, as those of Al and Ga do strongly. Plane-wave PAW DFT, with no zero-point terms. Learned potentials proposed the structures, r²SCAN+rVV10 converged them, and any other method is a single point on those. RPBE has no dispersion term, so can put a state that dispersion binds, as it does a large adsorbed molecule, far too high. This sort missed our check against the temperatures at which chlorosilanes and TiCl₄ begin to etch fluoride powders, which tests only an order. Over 17 cases, the energy of an atom's whole removal from one flat face in r²SCAN+rVV10 put 28 of 38 like pairs (74%) in the measured order, where the mark was 75% and chance gives 50%. Those cases rest on seven slabs, and no other ligand or sort of surface was tested. With two or more ligands on the atom, one search alone can miss a far lower form. "], "members": [{"member": "1", "note": "[surface] + Hhfac → [vacancy] + AlF₂(hfac) + HF. In r²SCAN+rVV10 the vacancy can heal by 0.8 eV.", "r²SCAN+rVV10": 4.81, "HSE06-D3(BJ)": 4.37, "rev-vdW-DF2": 4.01, "RPBE": 2.67, "ωB97M-V": 4.59}, {"member": "2", "note": "[surface] + 2 Hhfac → [vacancy] + AlF(hfac)₂ + 2 HF. In r²SCAN+rVV10 the vacancy can heal by 0.8 eV.", "r²SCAN+rVV10": 4.69, "HSE06-D3(BJ)": 4.26, "rev-vdW-DF2": 3.98, "RPBE": 2.86, "ωB97M-V": 4.44}, {"member": "3", "note": "[surface] + 3 Hhfac → [vacancy] + Al(hfac)₃ + 3 HF. In r²SCAN+rVV10 the vacancy can heal by 0.8 eV. Its own record lists a doubt.", "r²SCAN+rVV10": 4.21, "HSE06-D3(BJ)": 3.84, "rev-vdW-DF2": 3.59, "RPBE": 2.86, "ωB97M-V": 3.93}], "agreement": {"margin": 0.03, "all methods but RPBE": {"on_each_member's_sign": {"agree": 3, "disagree": 0}, "on_each_pair's_order": {"agree": 2, "disagree": 0, "too_close_to_tell": 1}}, "all methods": {"on_each_member's_sign": {"agree": 3, "disagree": 0}, "on_each_pair's_order": {"agree": 0, "disagree": 2, "too_close_to_tell": 1}}, "HSE06-D3(BJ) against r²SCAN+rVV10": {"on_each_member's_sign": {"agree": 3, "disagree": 0}, "on_each_pair's_order": {"agree": 3, "disagree": 0}, "mean_difference": -0.413, "mean_absolute_difference_as_percent_of_the_mean_size": 9.0, "mean_absolute_difference_in_changes_between_members_as_percent_of_their_mean_size": 11.7}, "rev-vdW-DF2 against r²SCAN+rVV10": {"on_each_member's_sign": {"agree": 3, "disagree": 0}, "on_each_pair's_order": {"agree": 2, "disagree": 0, "too_close_to_tell": 1}, "mean_difference": -0.71, "mean_absolute_difference_as_percent_of_the_mean_size": 15.5, "mean_absolute_difference_in_changes_between_members_as_percent_of_their_mean_size": 30.0}, "ωB97M-V against r²SCAN+rVV10": {"on_each_member's_sign": {"agree": 3, "disagree": 0}, "on_each_pair's_order": {"agree": 3, "disagree": 0}, "mean_difference": -0.25, "mean_absolute_difference_as_percent_of_the_mean_size": 5.5, "mean_absolute_difference_in_changes_between_members_as_percent_of_their_mean_size": 10.0}, "RPBE against r²SCAN+rVV10": {"on_each_member's_sign": {"agree": 3, "disagree": 0}, "on_each_pair's_order": {"agree": 0, "disagree": 2, "too_close_to_tell": 1}, "mean_difference": -1.77, "mean_absolute_difference_as_percent_of_the_mean_size": 38.8, "mean_absolute_difference_in_changes_between_members_as_percent_of_their_mean_size": 131.7}}}, {"quantity": "the energy of the whole removal from the bulk crystal, in eV", "methods_and_checks": ["A model of a step in thermal atomic layer etching. Materials and reagents are varied systematically, so this pair needn't be a known or workable etch. Each value is the energy of its equation's right side less the left, so a large positive one is a very unfavourable step. What isn't in square brackets is a gas. Each gas is the one written molecule, though some would condense or form dimers, as those of Al and Ga do strongly. Plane-wave PAW DFT, with no zero-point terms. Learned potentials proposed the structures, r²SCAN+rVV10 converged them, and any other method is a single point on those. RPBE has no dispersion term, so can put a state that dispersion binds, as it does a large adsorbed molecule, far too high. This sort missed our check against the temperatures at which chlorosilanes and TiCl₄ begin to etch fluoride powders, which tests only an order. Over 17 cases, the energy of an atom's whole removal from one flat face in r²SCAN+rVV10 put 28 of 38 like pairs (74%) in the measured order, where the mark was 75% and chance gives 50%. Those cases rest on seven slabs, and no other ligand or sort of surface was tested. With two or more ligands on the atom, one search alone can miss a far lower form. "], "members": [{"member": "1", "note": "[Al's share of the crystal] + Hhfac → AlF₂(hfac) + HF.", "r²SCAN+rVV10": 2.48, "HSE06-D3(BJ)": 2.2, "rev-vdW-DF2": 2.03, "RPBE": 1.16, "ωB97M-V": 2.32}, {"member": "2", "note": "[Al's share of the crystal] + 2 Hhfac → AlF(hfac)₂ + 2 HF.", "r²SCAN+rVV10": 2.36, "HSE06-D3(BJ)": 2.1, "rev-vdW-DF2": 2.0, "RPBE": 1.35, "ωB97M-V": 2.17}, {"member": "3", "note": "[Al's share of the crystal] + 3 Hhfac → Al(hfac)₃ + 3 HF. Its own record lists a doubt.", "r²SCAN+rVV10": 1.88, "HSE06-D3(BJ)": 1.67, "rev-vdW-DF2": 1.61, "RPBE": 1.35, "ωB97M-V": 1.67}], "agreement": {"margin": 0.03, "all methods but RPBE": {"on_each_member's_sign": {"agree": 3, "disagree": 0}, "on_each_pair's_order": {"agree": 2, "disagree": 0, "too_close_to_tell": 1}}, "all methods": {"on_each_member's_sign": {"agree": 3, "disagree": 0}, "on_each_pair's_order": {"agree": 0, "disagree": 2, "too_close_to_tell": 1}}, "HSE06-D3(BJ) against r²SCAN+rVV10": {"on_each_member's_sign": {"agree": 3, "disagree": 0}, "on_each_pair's_order": {"agree": 3, "disagree": 0}, "mean_difference": -0.25, "mean_absolute_difference_as_percent_of_the_mean_size": 11.2, "mean_absolute_difference_in_changes_between_members_as_percent_of_their_mean_size": 11.7}, "rev-vdW-DF2 against r²SCAN+rVV10": {"on_each_member's_sign": {"agree": 3, "disagree": 0}, "on_each_pair's_order": {"agree": 2, "disagree": 0, "too_close_to_tell": 1}, "mean_difference": -0.36, "mean_absolute_difference_as_percent_of_the_mean_size": 16.1, "mean_absolute_difference_in_changes_between_members_as_percent_of_their_mean_size": 30.0}, "ωB97M-V against r²SCAN+rVV10": {"on_each_member's_sign": {"agree": 3, "disagree": 0}, "on_each_pair's_order": {"agree": 3, "disagree": 0}, "mean_difference": -0.187, "mean_absolute_difference_as_percent_of_the_mean_size": 8.3, "mean_absolute_difference_in_changes_between_members_as_percent_of_their_mean_size": 8.3}, "RPBE against r²SCAN+rVV10": {"on_each_member's_sign": {"agree": 3, "disagree": 0}, "on_each_pair's_order": {"agree": 0, "disagree": 2, "too_close_to_tell": 1}, "mean_difference": -0.953, "mean_absolute_difference_as_percent_of_the_mean_size": 42.6, "mean_absolute_difference_in_changes_between_members_as_percent_of_their_mean_size": 131.7}}}]}